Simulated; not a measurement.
{"formula": "PdO2", "space_group": "Pnnm", "property": "Seebeck coefficient against doping and temperature", "of": {"carriers": "electrons"}, "method": {"name": "Boltzmann equation at a constant relaxation time, on r²SCAN's bands with spin–orbit coupling", "program": "The DFT code and BoltzTraP2 26.3.1", "known_error": "In our tests on 18 doped crystals with gaps under 1 eV in r²SCAN, it missed 76 measured coefficients by 24 μV/K in the median, and nine in ten by under 100."}, "notes": ["BoltzTraP2 interpolated the bands from 498 k-points that symmetry leaves distinct, and misses further points near the edges by about 2 meV.", "The undoped values hang on the gap, and the coefficient above all on the assumption that electrons and holes have the same relaxation time. At 300 K they hold only for a perfect crystal, since a real one's defects can outnumber so few carriers.", "Each mass is that of one parabolic band with as many electrons and the same conductivity or Seebeck coefficient. Those are of the electrons alone, and count the undoped crystal's own among them.", "The values without an axis are for grains of all orientations side by side.", "While one sign of carrier conducts, the coefficient depends on how the relaxation time changes with energy, and not on its length. The second set of values has scattering in proportion to the density of states, which in doped crystals missed measurements by more, nearly always falling short, and sometimes had the wrong sign.", "Doping only moves the Fermi level in the static crystal's bands, which is crude at 10²¹ per cm³. Phonon drag and polarons are left out, and whether the crystal can be so doped or so heated isn't calculated."], "caution": "Some of these results are doubtful; see the notes after them.", "values": {"net_doping_per_cm3": [1e+18, 1e+19, 1e+20, 1e+21], "seebeck_coefficient_microvolt_per_K": {"300 K": [-695, -501, -306, -135], "600 K": [-65, -249, -390, -212], "900 K": [-83, -100, -233, -255]}, "seebeck_coefficient_with_scattering_by_density_of_states_microvolt_per_K": {"300 K": [-644, -455, -261, -103], "600 K": [-66, -221, -340, -166], "900 K": [-154, -166, -248, -214]}, "seebeck_coefficient_by_axis_microvolt_per_K": {"a": {"300 K": [-690, -495, -301, -141], "600 K": [-133, -304, -402, -225], "900 K": [-131, -147, -270, -269]}, "b": {"300 K": [-701, -509, -313, -133], "600 K": [16, -181, -380, -202], "900 K": [-19, -37, -183, -240]}, "c": {"300 K": [-692, -497, -302, -132], "600 K": [-157, -317, -394, -215], "900 K": [-147, -163, -275, -262]}}, "conductivity_over_relaxation_time_1e18_per_ohm_m_s": {"300 K": [0.013, 0.13, 1.3, 14], "600 K": [0.28, 0.32, 1.5, 15], "900 K": [2.4, 2.4, 3.0, 16]}, "conductivity_over_relaxation_time_by_axis_1e18_per_ohm_m_s": {"a": {"300 K": [0.01, 0.1, 0.99, 10], "600 K": [0.2, 0.24, 1.2, 12], "900 K": [1.9, 1.9, 2.4, 14]}, "b": {"300 K": [0.017, 0.17, 1.7, 19], "600 K": [0.42, 0.45, 1.9, 20], "900 K": [3.4, 3.4, 3.9, 20]}, "c": {"300 K": [0.012, 0.12, 1.2, 12], "600 K": [0.22, 0.26, 1.3, 13], "900 K": [2.0, 2.0, 2.6, 14]}}, "undoped_seebeck_coefficient_microvolt_per_K": {"300 K": 107, "600 K": -40, "900 K": -81}, "undoped_seebeck_coefficient_with_scattering_by_density_of_states_microvolt_per_K": {"300 K": 368, "600 K": -46, "900 K": -153}, "undoped_seebeck_coefficient_by_axis_microvolt_per_K": {"a": {"300 K": -34, "600 K": -109, "900 K": -129}, "b": {"300 K": 267, "600 K": 41, "900 K": -17}, "c": {"300 K": -128, "600 K": -134, "900 K": -146}}, "undoped_conductivity_over_relaxation_time_1e18_per_ohm_m_s": {"300 K": 0.0012, "600 K": 0.28, "900 K": 2.4}, "undoped_conductivity_over_relaxation_time_by_axis_1e18_per_ohm_m_s": {"a": {"300 K": 0.00081, "600 K": 0.2, "900 K": 1.9}, "b": {"300 K": 0.002, "600 K": 0.42, "900 K": 3.4}, "c": {"300 K": 0.00086, "600 K": 0.22, "900 K": 2.0}}, "undoped_carriers_of_each_sign_per_cm3": {"300 K": 4e+16, "600 K": 1.1e+19, "900 K": 9.5e+19}, "fermi_level_above_the_conduction_band_bottom_eV": {"300 K": [-0.14, -0.08, -0.02, 0.07], "600 K": [-0.22, -0.19, -0.1, 0.04], "900 K": [-0.2, -0.2, -0.16, 0.0]}, "conductivity_mass_in_electron_masses": {"300 K": [2.2, 2.2, 2.2, 2.0], "600 K": [2.0, 2.0, 2.0, 1.9], "900 K": [1.8, 1.8, 1.8, 1.8]}, "seebeck_mass_in_electron_masses": {"300 K": [4.9, 4.9, 5.0, 5.2], "600 K": [5.3, 5.3, 5.3, 5.3], "900 K": [5.3, 5.3, 5.3, 5.3]}, "highest_power_factor_over_relaxation_time_1e10_W_per_m_K2_s": {"300 K": 25, "600 K": 67, "900 K": 100}, "doping_at_that_power_factor_per_cm3": {"300 K": 1e+21, "600 K": 1e+21, "900 K": 1e+21}, "seebeck_coefficient_at_that_power_factor_microvolt_per_K": {"300 K": -135, "600 K": -212, "900 K": -255}, "gap_of_these_bands_eV": 0.43}, "structure": {"cell": {"a": 4.499, "b": 4.507, "c": 3.092}, "sites": [["Pd", "2a", 0, 0, 0], ["O", "4g", 0.3599, 0.2576, 0]], "relaxed_in": "r²SCAN", "starting_structure": "a calculated one from the Open Quantum Materials Database"}, "ground_state": {"method": "r²SCAN", "program": "dft", "energy_above_hull_meV_per_atom": 0, "magnetic_order": "none"}, "notes_on_the_results": {"notes": ["The undoped crystal's own electrons and holes change the coefficient by 10 μV/K or more up to 10²⁰ per cm³ at 600 K and up to 10²⁰ at 900 K, and the second set's often at heavier doping and lower temperature too. Those values hang on the gap, and on giving electrons and holes the same relaxation time. r²SCAN usually makes a gap too narrow. HSE06 gives these bands a gap of 1.41 eV.", "The bands have a gap of 0.43 eV, against a gap of 0.43 eV without spin–orbit coupling.", "Within 0.3 eV of their bottom, the conduction bands have minima at the zone-boundary point k = (0, 0.5, 0.5) (one valley), at the zone-boundary point k = (0, 0.5, 0.5) (one valley, 0.06 eV higher) and at a point near k = (0.17, 0, 0) (2 valleys, 0.16 eV higher). Here k is in the reciprocal axes of the conventional cell. Valleys with a barrier of under 15 meV between them count as one.", "The highest power factor is sought among the dopings of 10¹⁷ to 10²¹ per cm³ that give the coefficient the carriers' own sign, and leave the Fermi level within 0.5 eV of the gap. At 300, 600 and 900 K it is still rising at one of those limits.", "The remaining notes are on the crystal's structure and ground state.", "In r²SCAN, a gap as narrow as this crystal's is often half the real one, or less."]}, "run_times": {"this_property": ["r²SCAN+SOC single point with band energies, 3 runs (6 atoms, 280 k-points): from 6 s (bands at 112 k-points) to 10 s (bands at 292 k-points) on 16 vCPUs (AMD EPYC), summing to 23 s.", "BoltzTraP2, band interpolation and Boltzmann transport (6 atoms, 8 bands, 498 irreducible k-points): 12 s on 4 vCPUs (Intel Xeon).", "BoltzTraP2, band interpolation and search for valleys (6 atoms, 8 bands, 498 irreducible k-points): 6 s on 4 vCPUs (Intel Xeon).", "Together these used 7.3 vCPU-minutes."]}}